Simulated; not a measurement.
{"formula": "Hg2TeBr3", "space_group": "P2_1/c", "property": "electronic permittivity and Born charges", "method": {"name": "HSE06 perturbation theory, with the ions held, on the structure from r²SCAN+rVV10", "program": "dft", "known_error": "In our tests of HSE06 on 19 crystals without moments, the electronic permittivity was typically 2% from the measured one, and at worst 35% too low."}, "notes": ["The indices and the reflectance, at normal incidence, hold well below the gap and above the vibrations, and the polarisability is by Clausius and Mossotti's relation. A single permittivity is a mean over directions, and the single index and the reflectance follow from the mean electronic permittivity. The principal indices are listed lowest first, and the birefringence is their spread.", "Tensors have x along a and y in the plane of a and b, and a Born tensor is that of the atom at its site's listed position, with a row for each direction of the field. An element's sites are numbered in the structure's order.", "The structure's stability wasn't tested in HSE06.", "The values leave out spin–orbit coupling.", "The remaining notes are on the crystal's structure and ground state.", "The gap of a halide in r²SCAN+rVV10 is typically 25 to 35% too narrow, by our tests."], "caution": "Some of these results are doubtful; see the notes after them.", "structure": {"cell": {"a": 7.517, "b": 10.004, "c": 11.576, "beta": 122.09}, "sites": [["Hg", "4e", -0.0381, 0.1884, 0.0274], ["Hg", "4e", 0.4683, 0.065, 0.6542], ["Te", "4e", 0.0891, 0.0632, 0.6273], ["Br", "4e", 0.2356, 0.7438, 0.7632], ["Br", "4e", 0.2656, 0.021, 0.0142], ["Br", "4e", 0.3488, 0.1539, 0.3675]], "relaxed_in": "r²SCAN+rVV10", "starting_structure": "a calculated one from the Materials Project"}, "values": {"electronic_permittivity": 5.62, "refractive_index": 2.37, "principal_refractive_indices": [2.192, 2.371, 2.536], "birefringence": 0.344, "reflectance_below_the_gap": 0.165, "electronic_polarisability_Å3_per_formula_unit": 26.7, "electronic_permittivity_tensor": [[5.28, 0, 0.4], [0, 6.43, 0], [0.4, 0, 5.14]], "born_charges_e": [{"site": "Hg1", "mean": 2.21, "tensor": [[1.69, 0.33, 0.12], [-0.16, 2.79, 0.38], [-0.09, -0.02, 2.16]]}, {"site": "Hg2", "mean": 2.4, "tensor": [[2.65, -0.08, 0.14], [0.04, 2.48, 0.31], [0.61, 0.16, 2.07]]}, {"site": "Te", "mean": 0.23, "tensor": [[-0.14, 0.19, -0.18], [0.1, 0.36, 0.13], [-0.27, 0.1, 0.48]]}, {"site": "Br1", "mean": -1.68, "tensor": [[-1.49, 0.45, -0.14], [0.56, -1.74, 0.65], [-0.26, 0.51, -1.82]]}, {"site": "Br2", "mean": -1.42, "tensor": [[-1.2, -0.17, -0.12], [0.18, -1.94, -0.21], [0.02, 0.03, -1.12]]}, {"site": "Br3", "mean": -1.74, "tensor": [[-1.51, 0.44, 0.19], [0.6, -1.95, 0.37], [-0.01, 0.53, -1.76]]}]}, "ground_state": {"method": "r²SCAN+rVV10", "program": "dft", "energy_above_hull_meV_per_atom": 0, "magnetic_order": "none"}, "notes_on_the_results": {"notes": ["Those differ slightly, which adds to the error of any difference between the runs, and can by itself fail a check.", "The field's first k-mesh was too coarse, so HSE06's response is from a finer one.", "Light that passes straight through the layers has indices of 2.367 and 2.536, which differ by 0.169.", "The remaining notes are on the crystal's structure and ground state.", "The crystal's relaxation moved far from the starting structure."]}, "run_times": {"this_property": ["HSE06 single point (24 atoms, 8 k-points): 50 s on 16 vCPUs (Intel Xeon).", "HSE06 DFPT permittivity and Born charges with their ground state (24 atoms, 8 k-points): 17 min on 32 vCPUs (AMD EPYC).", "r²SCAN DFPT permittivity and Born charges with their ground state (24 atoms, 8 k-points): 4.3 min on 16 vCPUs (Intel Xeon).", "r²SCAN DFPT permittivity and Born charges with their ground state (24 atoms, 24 k-points, further k-points of its own for the field's response): 9.8 min on 16 vCPUs (Intel Xeon).", "HSE06 DFPT permittivity and Born charges with their ground state (24 atoms, 24 k-points, further k-points of its own for the field's response): 5.1 min on 32 vCPUs (AMD EPYC).", "Together these used 16 vCPU-hours."]}}